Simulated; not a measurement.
{"formula": "CaAgSb", "space_group": "P6_3mc", "property": "electric field gradients and quadrupole couplings", "method": {"name": "r²SCAN+rVV10", "program": "dft", "known_error": "In our tests on 74 crystals, 83 quadrupole couplings of various elements lay typically 10% from the measured ones, and within 25% four times in five, though small ones can be far off."}, "notes": ["The gradients are for atoms at rest. Vzz is the tensor's principal value of largest size. A coupling is the size of eQVzz/h, for the isotope's tabulated quadrupole moment Q (Stone, IAEA, INDC(NDS)-0833, 2021).", "Spin–orbit coupling is left out, which can move the gradients at and beside Sb. In our tests it moved some heavy elements' by next to nothing, and Bi's in Bi₂Se₃ by over half.", "The remaining notes are on the crystal's structure and ground state.", "With spin–orbit coupling a gap in r²SCAN+rVV10 is usually too narrow, so it needn't be nearer the real one than the gap without."], "caution": "The crystal's structure or ground state is in some doubt; see the notes after the results.", "values": {"sites": {"Ca": {"Vzz_1e21_V_per_m2": 0.52, "asymmetry": 0.0, "isotope": "43Ca", "quadrupole_coupling_size_MHz": 0.51, "highest_NQR_line_MHz": 0.109}, "Ag": {"Vzz_1e21_V_per_m2": 4.16, "asymmetry": 0.0}, "Sb": {"Vzz_1e21_V_per_m2": -0.87, "asymmetry": 0.0, "Vzz_axis": "along c (towards a neighbouring Ag)", "isotope": "121Sb", "quadrupole_coupling_size_MHz": 11.4, "highest_NQR_line_MHz": 3.41}}}, "structure": {"cell": {"a": 4.718, "c": 7.642}, "sites": [["Ca", "2a", 0, 0, 0], ["Ag", "2b", "1/3", "2/3", 0.1928], ["Sb", "2b", "1/3", "2/3", 0.7847]], "relaxed_in": "r²SCAN+rVV10", "starting_structure": "a calculated one from the Open Quantum Materials Database"}, "ground_state": {"method": "r²SCAN+rVV10", "program": "dft", "energy_above_hull_meV_per_atom": 6, "magnetic_order": "none"}, "notes_on_the_results": {"notes": ["By Löwdin's projections, Sb's p orbital along the axis of Vzz holds 1.41 electrons, and the two across it 1.40 each on average. These counts move charge from anions to cations, so they compare only between sites with like neighbours, and to about 0.03 electron. In our tests an imbalance of under 0.2 electron followed the gradient poorly.", "The remaining notes are on the crystal's structure and ground state.", "The crystal lies 6 meV per atom above another structure of this formula, one built by analogy with a form of CaAgAs, in space group P-62m.", "In r²SCAN+rVV10, a gap as narrow as this crystal's is often half the real one, or less."]}, "run_times": {"this_property": ["r²SCAN+rVV10 single point with electric field gradients (6 atoms, 320 k-points): 12 s on 4 vCPUs (AMD EPYC).", "r²SCAN+rVV10 single point (6 atoms, 320 k-points): 15 s on 4 vCPUs (AMD EPYC).", "Together these used 1.8 vCPU-minutes."]}}